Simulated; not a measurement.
{"formula": "BaO", "space_group": "Fm-3m", "property": "a calculation that gave no result", "of": {"calculation": "a search for hops in a learned potential", "settings": {"ion": "O", "by": "interstitial"}}, "method": {"name": "a search for hops in a learned potential, for the crystal as relaxed in r²SCAN", "program": "UPET 0.3.1, and the DFT code"}, "notes": ["The remaining notes are on the crystal's structure and ground state.", "The gap in r²SCAN is typically 20 to 30% too narrow, by our tests."], "structure": {"cell": {"a": 5.544}, "sites": [["Ba", "4a", 0, 0, 0], ["O", "4b", 0.5, 0.5, 0.5]], "relaxed_in": "r²SCAN", "starting_structure": "a measured one from the Crystallography Open Database"}, "ground_state": {"method": "r²SCAN", "program": "dft", "energy_above_hull_meV_per_atom": 0, "magnetic_order": "none"}, "notes_on_the_results": {"notes": ["No barrier is given for interstitial O, since the search in the learned potential failed to reach the saddle of a hop that may decide the barrier, and a second search, in PET-OMat, gave no sound path either. So DFT had no sound path to calculate. The search ran in the learned potential PET-MAD, in a supercell of 54 atoms that repeats every 11.8 Å, with the crystal's lattice held. The interstitial and its saddles were then relaxed again in a cell of 324 atoms (20.4 Å), whose energies are given. The potential has no notion of charge. The interstitial is at (0.00, 0.13, 0.50), with 1 O at 1.42 Å. Energies are counted from the interstitial's lowest form. The lowest hops are one of 0.71 Å along ⟨100⟩, with its saddle at 0.40 eV; one of 3.45 Å, at 1.20 eV in the smaller cell; another of 3.45 Å, at 1.67 eV in the smaller cell. A saddle that is given only for the smaller cell couldn't be followed into the larger. Of 20 candidate hops, 6 were followed to a saddle, and 3 of those proved to be several hops in a row. As the potential relaxes them, without DFT, the hops that it followed to a saddle cross the crystal in all three directions at 1.20 eV, which fails a check and may be far off. That figure doesn't count as a value. Halfway along, and roughly relaxed by the potential in the smaller cell, one hop whose saddle wasn't reached lies at 0.26 eV. The search broke down there, so that is no result. Its band had its highest image at 1.17 eV when given up, which is no result either. The search was then repeated with PET-OMat as the potential. As the potential relaxes them, without DFT, the hops that it followed to a saddle cross the crystal in all three directions at 0.18 eV, which fails a check and may be far off. That figure doesn't count as a value. Halfway along, and roughly relaxed by the potential in the smaller cell, one hop whose saddle wasn't reached lies at 0.20 eV. The search broke down there, so that is no result. Its band had its highest image at 9.04 eV when given up, which is no result either. Every barrier, place, length and energy here, but the perfect crystal's, comes from structures that the learned potential relaxed and DFT didn't. Fixed settings of the search for hops, unless a run says otherwise: BFGS relaxes the defect's forms to 0.015 eV/Å or for 150 steps, whichever comes first. A band starts with 5 to 9 images between its ends, and has springs of 1 eV/Å² and the improved tangent. FIRE moves it to 0.3 eV/Å or for 25 steps, and then, with its top image climbing and looser limits for the others, to 0.04 eV/Å or for 80 steps. A band that passes a resting place is split there. A top image that hasn't settled is then moved on its own, by BFGS. A hop is given up if its ends relax to other places, if over 0.12 eV/Å is left on its top image, or if an atom jumps over 2.2 Å between images. In a larger cell BFGS relaxes each form and saddle to 0.01 eV/Å or for 110 steps, with a saddle kept from moving along its band. Any band still running 120 minutes into the search is stopped, and so is any relaxation at 180 minutes. Within one search, any second potential only recalculates the energies, with no atom moved, and its figures aren't given here."]}, "run_times": {"this_calculation": ["The learned potential PET-MAD, relaxations and nudged elastic bands for an interstitial's hops (55 atoms, at least 6 paths, minima and saddles relaxed again with 325 atoms): 58 min on 16 vCPUs (AMD EPYC).", "The learned potential PET-OMat, relaxations and nudged elastic bands for an interstitial's hops (55 atoms, at least 9 paths, minima and saddles relaxed again with 325 atoms): 30 min on 16 vCPUs (AMD EPYC).", "Together these used 23 vCPU-hours."]}}